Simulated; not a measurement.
{"formula": "LaPd2Bi2", "space_group": "P2_1/m", "property": "orbital make-up of the electronic states", "method": {"name": "r²SCAN+rVV10, with Löwdin's projections of the states", "program": "our DFT code", "known_error": "In our tests on 61 crystals, our DFT code and VASP agreed within 0.05 eV on a centre and 1 point on a share nine times in ten, but another choice of orbitals often changes a share by 10 to 60% of itself, and typically moves a centre by 0.1 eV, or by 0.3 for an early metal's d and 0.7 for a metal's p."}, "notes": ["Our DFT code projects the states on free atoms' orbitals, made orthogonal by Löwdin's method, and our own script averages over energy, so counts and shares are approximate.", "A shell's centre is the mean energy of the middle 80% of its filled states, over all its element's atoms, and its marks are the means around their 10% and 90% points. Its count includes its share of the bonds, so a formally empty shell has one too.", "Energies are from the Fermi level, and states are counted down to −12 eV, or −17 for La 5d, Bi 6s and Bi 6p. A shell may have gaps between its marks, so its centre is a mean and needn't be a level. Weight in a distant band can pull a mark far out, and the centre too.", "Densities of states are of both spins, and are converged to about 5%, except beside narrow peaks and in dips. Those at the Fermi level are averaged over about 0.1 eV, so beside a steep edge they take in its tail.", "The rest of the states lies in shells that aren't named, such as most elements' outer s, or in no orbital, as between the atoms. Most metals' empty p shells aren't projected on, so their neighbours' counts and shares take in part of that weight.", "The d shell of La is wide enough to take in part of the neighbours' states, so its weight in the filled states and at the Fermi level can be too high.", "The f shell of La is empty in the free atom, so its count is mixed in from other states, and its weight in the filled states and at the Fermi level depends much on the projection.", "These states are calculated without spin–orbit coupling, which would split Bi 6p."], "structure": {"cell": {"a": 4.814, "b": 4.794, "c": 10.616, "beta": 90.64}, "sites": [["La", "2e", 0.2292, 0.25, 0.2345], ["Pd", "2e", 0.2462, 0.25, 0.6278], ["Pd", "2e", 0.8167, 0.25, 0.007], ["Bi", "2e", 0.3063, 0.25, 0.8765], ["Bi", "2e", 0.7466, 0.25, 0.4995]], "relaxed_in": "r²SCAN+rVV10", "starting_structure": "a calculated one from the Alexandria database"}, "values": {"filled_shells": {"La 5d": {"electrons_per_atom": 2.0, "centre_eV": -2.28, "lower_mark_eV": null, "upper_mark_eV": -0.4}, "La 4f": {"electrons_per_atom": 0.2, "centre_eV": -1.61, "lower_mark_eV": -4.2, "upper_mark_eV": -0.2}, "Pd 4d": {"electrons_per_atom": 9.3, "centre_eV": -3.26, "lower_mark_eV": -4.6, "upper_mark_eV": -1.7}, "Bi 6s": {"electrons_per_atom": 1.7, "centre_eV": -11.35, "lower_mark_eV": -12.4, "upper_mark_eV": -5.7}, "Bi 6p": {"electrons_per_atom": 3.4, "centre_eV": -3.29, "lower_mark_eV": -5.3, "upper_mark_eV": -0.7}}, "states_at_the_fermi_level_per_eV_per_atom": 0.46, "mean_states_per_eV_per_atom_in_ranges_from_the_fermi_level": {"−1.5 to 0 eV": 0.56, "−0.3 to 0 eV": 0.46, "0 to 0.3 eV": 0.41, "0 to 1.5 eV": 0.51}, "shares_at_the_fermi_level_percent": {"Bi 6p": 37, "La 5d": 24, "Pd 4d": 23, "La 4f": 6, "Bi 6s": 3, "the rest": 7}, "states_at_the_fermi_level_per_eV_per_atom_of_its_element": {"La 5d": 0.56, "La 4f": 0.13, "Pd 4d": 0.27, "Bi 6s": 0.036, "Bi 6p": 0.42}}, "ground_state": {"method": "r²SCAN+rVV10", "program": "our DFT code", "energy_above_hull_meV_per_atom": 56, "magnetic_order": "none"}, "notes_on_the_results": {"notes": ["Part of La 5d lies far down, among the s bands, which pull its lower mark down to −7.1 eV, so that isn't given as a value.", "Within 1.5 eV of the Fermi level the density of states, per eV and atom and averaged over about 0.1 eV, is highest (3.46) at the upper end of that range. Within 1.5 eV of the Fermi level it is lowest (0.29) at +1.00 eV."]}, "run_times": {"this_property": ["Our DFT code, r²SCAN+rVV10 single point with density of states (10 atoms, 256 k-points, 1,372-point k-mesh for the density of states): 52 s on 16 vCPUs (AMD EPYC)."]}}